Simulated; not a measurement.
{"formula": "C5H4N4O", "space_group": "P2_1/c", "property": "band gap", "method": {"name": "HSE06, without phonons or spin–orbit coupling, but for the values that name the coupling", "program": "dft", "known_error": "In our tests on crystals of molecules or rare-gas atoms, HSE06's gap was 2 to 4.6 eV narrower than our G₀W₀'s and 3.8 narrower than one measured band gap, though 0.3 above one edge of absorption."}, "notes": ["Coordinates of k are in the reciprocal axes of the conventional cell."], "caution": "The crystal's structure or ground state is in some doubt; see the notes after the results.", "structure": {"cell": {"a": 3.67, "b": 20.728, "c": 6.986, "beta": 95.22}, "sites": [["C", "4e", 0.0481, 0.0867, 0.0902], ["C", "4e", 0.0926, 0.0557, 0.2661], ["C", "4e", 0.1909, 0.1488, 0.0662], ["C", "4e", 0.2862, 0.0901, 0.4143], ["C", "4e", 0.415, 0.1519, 0.3746], ["H", "4e", 0.0203, 0.5082, 0.2111], ["H", "4e", 0.1031, 0.5646, 0.5328], ["H", "4e", 0.1505, 0.1723, 0.9275], ["H", "4e", 0.3948, 0.7412, 0.3589], ["O", "4e", 0.2228, 0.7256, 0.9179], ["N", "4e", 0.3871, 0.0761, 0.6033], ["N", "4e", 0.3761, 0.1825, 0.206], ["N", "4e", 0.4162, 0.6713, 0.955], ["N", "4e", 0.4318, 0.6253, 0.8207]], "relaxed_in": "r²SCAN+rVV10", "starting_structure": "a measured one from the Crystallography Open Database"}, "values": {"band_gap_eV": 4.21, "gap_type": "indirect, but nearly direct", "valence_top_at": "zone-boundary point k = (0.5, 0, 0)", "conduction_bottom_at": "Γ", "least_direct_gap_eV": 4.24, "least_direct_gap_at": "Γ", "band_gap_with_spin_orbit_eV": 4.21}, "ground_state": {"method": "r²SCAN+rVV10", "program": "dft", "energy_above_hull_meV_per_atom": 407, "band_gap_eV": 3.28, "magnetic_order": "none"}, "notes_on_the_results": {"notes": ["Spin–orbit coupling doesn't change the gap in r²SCAN on this structure, and so is taken not to change HSE06's.", "The remaining notes are on the crystal's structure and ground state.", "Another structure of this formula, a measured one (COD 2214388) in space group P2_1/c too, made of separate C₅H₄ON₄ molecules whose atoms are bonded differently, lies 272 meV per atom below the crystal."]}, "run_times": {"this_property": ["HSE06 single point with band energies (56 atoms, 15 k-points, bands at 9 k-points): 31 s on 16 vCPUs (Intel Xeon).", "r²SCAN single point, 2 runs (56 atoms): 17 s (18 k-points) and 49 s (100 k-points) on 16 vCPUs (Intel Xeon).", "r²SCAN single point with band energies, 3 runs (56 atoms, 18 k-points): from 8 s (bands at 10 k-points) to 17 s (bands at 60 k-points) on 16 vCPUs, summing to 36 s.", "r²SCAN+SOC single point with band energies (56 atoms, 18 k-points, with a search for the band edges over many further k-points): 34 s on 16 vCPUs (Intel Xeon).", "Together these used 45 vCPU-minutes.", "Of these, the runs added for a study of the band edges with spin–orbit coupling (methods run: r²SCAN, r²SCAN+SOC) used 36 vCPU-minutes.", "A calculation may also rest on runs that weren't added for it."]}}